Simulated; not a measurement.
{"formula": "Li4Ca(BO3)2", "space_group": "Pnnm", "property": "point defect", "of": {"defect": "Mg on Li's site", "site": ["Li", "4g", 0.169, 0.4523, 0]}, "method": {"name": "r²SCAN supercell at one k-point, searched from several starting structures in PBEsol, corrected for its size, and set against HSE06's band edges", "program": "VASP 6.6.1, with our DFT code for the band edges and the permittivity, and pydefect 0.10.1 for the correction"}, "notes": ["Charges from +1 to −1 were calculated, in a supercell of 104 atoms whose images lie 10.6 Å apart. There, at one mean-value k-point, away from Γ, VASP relaxed twelve defect structures with PBEsol, and then, with r²SCAN, the best at each charge that the defect held. A relaxation stops, often at its first step in the second functional, once it is predicted to gain under 4 meV more in the first or 8 meV in the second, and that gain is counted. One that runs out of steps may have up to 50 meV left. The size correction (after Kumagai and Oba) uses a static permittivity of 5.6 to 11.6 by axis. Of two sites it is on the one that is lowest at a charge of +1, by 0.57 eV in PBEsol. Its other charges were started only there, and on another site its levels may differ.", "This Mg has its usual valence at a charge of +1, so at −1 the last electrons may be trapped on the host's atoms beside it, or lie in its own 3s shell. Only the nearest neighbours are listed, so longer bonds may be left out. HSE06 often makes so wide a gap too narrow, by a few tenths of an eV or, in the widest, by over 2 eV, so levels may lie further from one edge or both than is given, and one just inside the true gap may be missed. The edges' error also passes into the formation energies of charged states, and of those with a shallow or localised carrier.", "The remaining notes are on the crystal's structure and ground state.", "The gap in r²SCAN is typically 20 to 30% too narrow, by our tests."], "caution": "Some of these results are doubtful; see the notes after them.", "structure": {"cell": {"a": 8.055, "b": 9.211, "c": 3.464}, "sites": [["Li", "4g", 0.169, 0.4523, 0], ["Li", "4g", 0.4854, 0.8019, 0], ["Ca", "2a", 0, 0, 0], ["B", "4g", 0.2274, 0.7098, 0], ["O", "4g", 0.0711, 0.6499, 0], ["O", "4g", 0.2526, 0.8584, 0], ["O", "4g", 0.3647, 0.6188, 0]], "relaxed_in": "r²SCAN", "starting_structure": "a calculated one from the Materials Project"}, "values": {"host_band_gap_eV": 6.68, "stable_charges": [1], "further_charges_may_be_stable": true, "transition_levels": [], "formation_energy_with_fermi_level_at_valence_band_top_eV": {"+1": -3.65}, "formation_energy_with_fermi_level_in_mid_gap_eV": -0.31, "growth_for_these_energies": {"favours_the_defect": "most", "chemical_potentials_from_elements_at_0_K_eV": {"Mg": -1.41, "Li": -1.08}, "in_equilibrium_with": ["solid LiCaBO₃ from the Materials Project", "solid CaB₆ from the Materials Project", "solid MgO from the Materials Project", "solid LiMgBO₃ from our own calculations"]}}, "ground_state": {"method": "r²SCAN", "program": "our DFT code", "energy_above_hull_meV_per_atom": 0, "magnetic_order": "none"}, "notes_on_the_results": {"notes": ["Aligned by the mean electrostatic potential, HSE06's valence-band top lies 0.86 eV below r²SCAN's, and its conduction-band bottom 0.32 eV above r²SCAN's, whose gap is 5.50 eV with the supercell's settings. Unless it is said below, a deep level stays put while those edges move, so its depth changes by that edge's shift.", "At a charge of +1, it has 5 O at 1.98 to 2.14 Å and 1 B at 2.45 Å, where Li had 5 O at 1.98 to 2.20 Å and 1 B at 2.42 Å. At a charge of −1, it has 5 O at 1.94 to 2.25 Å and 1 B at 2.53 Å, where Li had 5 O at 1.98 to 2.20 Å and 1 B at 2.42 Å.", "The following capture's numbers are only for information, and aren't settled, since the energy of one of its two charges isn't. At a charge of −1 the defect can capture a hole from the valence-band top, which frees 5.56 eV. The atoms then move, by 2.6 amu^½ Å in mass-weighted distance, and give 2.33 eV to phonons, so the emission peaks at 3.23 eV. Of that relaxation, 0.47 eV is the correction for the cell's size, mostly for the ions' polarisation beyond it. The motion and its forces are only those within the cell. By the forces that set off that motion, the phonons' mean energy is 92 meV, and so the Huang–Rhys factor is 25. That makes the band 1.09 eV wide at half its height in the cold, and 1.12 eV at 300 K. The two states' parabolas cross 1.1 eV up, which is the classical barrier to capture without light. Any error in HSE06's gap passes into these energies. This capture is at the level (0/−1), 5.56 eV above the valence-band top and 1.12 eV below the conduction-band bottom. That isn't among the levels above, since the state at a charge of 0 misses being stable by 0.15 eV where it comes nearest. In that state, with one unpaired electron and 85% of the atoms' spin on two B and six O, it has 5 O at 1.98 to 2.19 Å and 1 B at 2.51 Å, where Li had 5 O at 1.98 to 2.20 Å and 1 B at 2.42 Å.", "At a charge of −1, but for the move of the conduction-band bottom to HSE06's, electrons are bound hardly more deeply than in the perfect crystal, if at all, and may lie on the host. So that charge isn't counted. Whether a charge more negative than +1 is stable isn't known, since that turns on an energy that this method can't give.", "These numbers aren't settled, and are only for information. With the Fermi level at the valence-band top, the formation energy came out at 2.21 eV at a charge of 0 and 7.77 eV at −1. Counted from the valence-band top, the runs put the level (+1/−1) at 5.71 eV.", "O₂ is taken as no richer than at 1000 K and 1 bar, and all else is at 0 K. With the Fermi level less than 3.65 eV above the valence-band top its energy is below zero, so it would form until it had pushed the Fermi level back."], "on_the_method": {"known_error": "Twenty donors' levels were 0.15 eV from measured ones on average, but the seven deeper than 0.1 eV were 0.4 off and the worst 1.4; formation energies were 0.5 eV off for Schottky and Frenkel pairs, nearly all in halides, and a like calculation of neutral oxygen vacancies was 0.8 eV off."}}, "run_times": {"this_property": ["Our DFT code, r²SCAN single point (26 atoms, 40 k-points): 9 s on 4 vCPUs (Intel Xeon).", "Our DFT code, HSE06 single point with band energies (26 atoms, 24 k-points, bands at 1 k-point): 60 s on 16 vCPUs (Intel Xeon).", "Our DFT code, r²SCAN single point with band energies (26 atoms, 108 k-points, bands at 4 k-points): 11 s on 4 vCPUs (Intel Xeon).", "Our DFT code, r²SCAN DFPT Γ-point phonons, permittivity and Born charges with their ground state (26 atoms, 40 k-points, further k-points of its own for the field's response): 39 s on 16 vCPUs (AMD EPYC).", "pydefect, finite-size charge corrections, 12 runs: 2 to 4 s each on 4 vCPUs, summing to 29 s.", "Its runs, timed or not, include those on the perfect crystal, and any on an element, but not those behind its hull of competing phases."]}}